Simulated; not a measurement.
{"formula": "LaYIn", "space_group": "P6_3/mmc", "property": "magnetic moments under pressure", "method": {"name": "r²SCAN, from cells of slightly less and more volume with the shape and atoms relaxed, at 0 K", "program": "dft", "known_error": "In our tests of r²SCAN on three strongly magnetic metals, the net moment's fall with pressure was within 12% of the measured one in two of them, but three times too small in YFe₂, and in 29 crystals whose d ln m/d ln V was 1 or more, another meta-GGA found no magnetic order in half, and typically differed by a factor of two in the rest."}, "caution": "The crystal's structure or ground state is in some doubt; see the notes after the results.", "values": {"log_moment_slope_with_log_volume": 0.43, "hydrostatic_bulk_modulus_GPa": 46.1}, "structure": {"cell": {"a": 5.533, "c": 6.944}, "sites": [["La", "2a", 0, 0, 0], ["Y", "2c", "1/3", "2/3", 0.25], ["In", "2d", "1/3", "2/3", 0.75]], "relaxed_in": "r²SCAN", "starting_structure": "a calculated one from the Alexandria database"}, "ground_state": {"method": "r²SCAN", "program": "dft", "energy_above_hull_meV_per_atom": 26, "magnetic_order": "ferromagnetic"}, "notes_on_the_results": {"notes": ["With 2% less and more volume (steps of 0.02 in ln V), and the shape and atoms relaxed, in the same magnetic order, the pressure changes by +0.96 and −0.89 GPa, which is a bulk modulus of 46.1 GPa. Each 1% of volume changes a by 0.25% and c by 0.50%.", "The integral of the spin density's size, which is 0.40 μB per atom, changes by −0.93% when squeezed and by +0.78% when stretched, so d ln m/d ln V is 0.43. The net moment changes by 0.000 and −0.001 μB per formula unit.", "The remaining notes are on the crystal's structure and ground state.", "DFT often gives a metal weak moments that the real one lacks, so this one's may not be real."]}, "run_times": {"this_property": ["r²SCAN relaxation in a fixed cell, 5 runs (6 atoms, 567 k-points, spin-polarised, 1 step): 11 to 22 s each on 16 vCPUs (Intel Xeon), summing to 67 s."]}}